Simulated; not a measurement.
{"formula": "C3H7MgNO7", "space_group": "P2_12_12_1", "property": "relaxed structure and formation energy", "method": {"name": "r²SCAN+rVV10", "program": "dft", "known_error": "On molecular and organic crystals with hydrogen in our tests, none with a Hubbard U, it put 14 formation energies 0.1 eV per atom below their measured enthalpies, and made volumes 5% too small, on average. Its competing phases and elements may have used any of our builds. Put on one zero, their energies agreed within 0.13 meV per atom in nine of ten, but about one magnetic run in fifty ended in another state."}, "notes": ["The hull is built from a list of measured and predicted phases of these elements, in the same method. Most of those were relaxed by a learned potential and then loosely by DFT, which in a few left the potential's cell as it was.", "The formation energy leaves out zero-point energy, which matters with so much hydrogen, and in our tests those of compounds rich in N–H bonds lay 0.06 to 0.19 eV per atom below their measured enthalpies.", "An organic compound can lie far above the hull and still keep, since its bonds change only over high barriers.", "The groups are judged by their atoms' distances, and leave out bonds to metals.", "A label such as H1 counts that element's sites, in the structure's order.", "The formation energy is relative to N₂ molecules, H₂ molecules, hcp Mg, graphite and O₂ molecules.", "Our list of phases has no other structure of this formula, so none was compared.", "The gap in r²SCAN+rVV10 is typically 20 to 30% too narrow, by our tests."], "values": {"formation_energy_eV_per_atom": -1.052, "energy_above_hull_meV_per_atom": 219, "cohesive_energy_eV_per_atom": 4.53, "band_gap_eV": 5.26, "gap_is_direct": false, "least_direct_gap_eV": 5.29, "density_g_per_cm3": 1.73, "volume_Å3_per_atom": 9.75, "magnetic_order": "none", "covalent_groups_of_non_metals_per_formula_unit": {"H4NO": 1, "CHO2": 3}, "dimensions_of_bonding": 3, "is_polar": false, "nearest_neighbours_Å": {"H–O": 1.0, "N–H": 1.04, "H–C": 1.1, "C–O": 1.25, "Mg–O": 2.04}, "neighbours": {"N": "3 H (2 at 1.04 and 1 at 1.05 Å) and 1 O at 1.41 Å", "H1, H5 and H7": "1 C at 1.10 to 1.11 Å", "H2 and H4": "1 N at 1.04 Å, facing 1 O at 1.87 to 1.93 Å (N–H···O 161 to 164°)", "H3": "1 N at 1.05 Å, facing 1 O at 1.71 Å (N–H···O 168°)", "H6": "1 O at 1.00 Å, facing 1 O at 1.67 Å (O–H···O 169°)", "Mg": "6 O at 2.04 to 2.12 Å [MgO₆ octahedron, angles 82 to 95°]", "C1, C2 and C3": "1 H at 1.10 to 1.11 Å and 2 O at 1.25 to 1.26 Å (O–C–O 124 to 125°)", "O1, O3, O4, O5, O6 and O7": "1 C at 1.25 to 1.26 Å and 1 Mg at 2.04 to 2.12 Å", "O2": "1 H at 1.00 Å and 1 N at 1.41 Å"}, "lowest_mixture_of_other_formulas": [{"formula": "NH4HCO3", "space_group": "Pccn", "share_of_atoms": 0.526, "formation_energy_eV_per_atom": -0.965, "structure_is_from": "the Materials Project"}, {"formula": "MgCO3", "space_group": "R-3c", "share_of_atoms": 0.263, "formation_energy_eV_per_atom": -2.26, "structure_is_from": "the Materials Project"}, {"formula": "H2O", "space_group": "R-3", "share_of_atoms": 0.158, "formation_energy_eV_per_atom": -1.067, "structure_is_from": "the Materials Project"}, {"formula": "C", "share_of_atoms": 0.053}], "energy_above_that_mixture_meV_per_atom": 219}, "measured": ["Measured at an unlisted temperature: a = 7.688 Å, b = 7.787 Å and c = 12.856 Å (Liu et al., Inorganic Chemistry, 2012; COD 4331349). The relaxed volume is 3.8% smaller. In the measured cell, the relaxed fractional coordinates put every atom but H within 0.24 Å of its measured place, and every H within 0.46 Å. A measured place of H is often rough, above all where it was found with X-rays, which hardly see H and put it too near the atom that it is bonded to.", "Measured: volume 10.13 Å³/atom (293 K, diffraction)."], "structure": {"cell": {"a": 7.619, "b": 7.771, "c": 12.512}, "sites": [["N", "4a", 0.0038, 0.1354, 0.2307], ["H", "4a", 0.0399, 0.1463, 0.7091], ["H", "4a", 0.0585, 0.6075, 0.3411], ["H", "4a", 0.0891, 0.6702, 0.2114], ["H", "4a", 0.0935, 0.234, 0.2188], ["H", "4a", 0.0729, 0.3275, 0.0338], ["H", "4a", 0.2106, 0.0311, 0.2891], ["H", "4a", 0.214, 0.1646, 0.4819], ["Mg", "4a", 0.066, 0.4921, 0.5864], ["C", "4a", 0.0807, 0.7155, 0.7689], ["C", "4a", 0.1885, 0.7935, 0.0416], ["C", "4a", 0.1696, 0.2915, 0.9717], ["O", "4a", 0.0376, 0.8553, 0.0387], ["O", "4a", 0.092, 0.9878, 0.2685], ["O", "4a", 0.1017, 0.8633, 0.8085], ["O", "4a", 0.1342, 0.1687, 0.9112], ["O", "4a", 0.1918, 0.6205, 0.4667], ["O", "4a", 0.1871, 0.6436, 0.7065], ["O", "4a", 0.2386, 0.6833, 0.1095]], "relaxed_in": "r²SCAN+rVV10", "before_relaxation": {"source": "a measured one from the Crystallography Open Database", "space_group": "P2_12_12_1", "cell": {"a": 7.688, "b": 7.787, "c": 12.856}, "sites": [["N", "4a", 0.0016, 0.1403, 0.2341], ["H", "4a", 0.0334, 0.1706, 0.7219], ["H", "4a", 0.0506, 0.6183, 0.3263], ["H", "4a", 0.0775, 0.6721, 0.2192], ["H", "4a", 0.0786, 0.2245, 0.2255], ["H", "4a", 0.124, 0.2989, 0.0284], ["H", "4a", 0.1852, 0.0183, 0.2885], ["H", "4a", 0.2352, 0.2019, 0.4821], ["Mg", "4a", 0.0536, 0.4944, 0.5844], ["C", "4a", 0.0725, 0.7234, 0.7638], ["C", "4a", 0.1899, 0.776, 0.0373], ["C", "4a", 0.1972, 0.2788, 0.9721], ["O", "4a", 0.0484, 0.8504, 0.0365], ["O", "4a", 0.087, 0.993, 0.2689], ["O", "4a", 0.104, 0.8623, 0.8092], ["O", "4a", 0.1531, 0.1641, 0.9121], ["O", "4a", 0.1713, 0.6293, 0.4661], ["O", "4a", 0.1717, 0.65, 0.7012], ["O", "4a", 0.2421, 0.6733, 0.1056]]}}, "notes_on_the_results": {"notes": ["DFT reaches this structure both by itself and after a learned potential has taken the relaxation's first steps. No distortion of lower symmetry was looked for, except any that an order of spins or orbitals brings, so the crystal may be unstable against one.", "The relaxed crystal is itself among the listed phases, one from the Materials Project, and the Materials Project or the COD lists a sample in its space group.", "No moments survive from a start with parallel spins.", "The band gap is indirect, from Γ to the zone-boundary point k = (0, 0.5, 0). The least direct gap lies at a point near k = (0, 0.4, 0). Here k is in the reciprocal axes of the conventional cell."]}, "run_times": {"relaxation_and_ground_state": ["The learned potential PET-MAD, first guess at the structure, which DFT may not use (76 atoms): 31 s on 4 vCPUs (AMD EPYC).", "r²SCAN+rVV10 single point, 2 runs (76 atoms, 18 k-points, spin-polarised): 33 to 40 s each on 16 vCPUs (Intel Xeon).", "r²SCAN+rVV10 relaxation, 4 runs (76 atoms): from 14 s (8 k-points, 8 steps) to 45 s (18 k-points, 12 steps) on 16 vCPUs, summing to 1.9 min.", "r²SCAN+rVV10 single point with band energies, 3 runs (76 atoms, 18 k-points): from 44 s (bands at 18 k-points) to 65 s (bands at 37 k-points) on 16 vCPUs (Intel Xeon), summing to 2.6 min.", "Together these used 93 vCPU-minutes."]}}